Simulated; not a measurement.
{"title": "H* + H* → H₂(g), at the two atoms of one dimer (Ge–H and Ge–H) on H-covered Ge(001)-2×1, strained by −3.0% in its plane", "sort": "recombinative desorption", "process": "epitaxy on Ge from the vapour, or its doping, pretreatment or contamination", "equation": "H* + H* → H₂(g)", "surface": "H-covered Ge(001)-2×1, strained by −3.0% in its plane: rows of dimers, eight to a cell. Each dangling bond bears H. The site is the two atoms of one dimer (Ge and Ge), which each bear H. In the equation, * marks a group on the surface.", "series": [{"series": "recombinative desorption, as the strain changes (reaction: H* + H* → H₂(g); crystal: Ge; face: (001)-2×1; cover of the other sites: H; at the two atoms of one dimer (Ge–H and Ge–H))", "what_changes": "the strain", "here": "strained by −3.0% in its plane"}, {"series": "recombinative desorption, as the crystal changes (reaction: H* + H* → H₂(g); face: (001)-2×1; cover of the other sites: H; site: the two atoms of one dimer; strain: strained by −3.0% in its plane)", "what_changes": "the crystal", "here": "Ge, at the two atoms of one dimer (Ge–H and Ge–H)"}, {"series": "recombinative desorption, as the cover of the other sites changes (reaction: H* + H* → H₂(g); crystal: Ge; face: (001)-2×1; strain: strained by −3.0% in its plane; at the two atoms of one dimer (Ge–H and Ge–H))", "what_changes": "the cover of the other sites", "here": "H"}, {"series": "recombinative desorption, as the reaction changes (crystal: Ge; face: (001)-2×1; cover of the other sites: H; site: the two atoms of one dimer; strain: strained by −3.0% in its plane)", "what_changes": "the reaction", "here": "H* + H* → H₂(g), at the two atoms of one dimer (Ge–H and Ge–H)"}, {"series": "recombinative desorption, as the site changes (reaction: H* + H* → H₂(g); crystal: Ge; face: (001)-2×1; cover of the other sites: H; strain: strained by −3.0% in its plane)", "what_changes": "the site", "here": "at the two atoms of one dimer (Ge–H and Ge–H)"}], "method": {"slab": "The slab has 7 atomic layers, and was built, before its strain, at the bulk's r²SCAN+rVV10 lattice constants. Its lowest two layers are held, as is the underside's ending of H. The top's reconstruction and cover were chosen, and weren't tested against others. For this record DFT relaxed all but the 64 held atoms of the slab's 160 (Ge₁₁₂H₄₈), in a periodic cell of 15.52 by 15.52 Å at 90° (2.41 nm²) that is 25 Å high.", "dft": "Plane-wave PAW DFT in our DFT code, with a cutoff of 510 eV (around which the plane waves fade out), the single k-point (0.25, 0.25), Gaussian smearing of 0.02 eV and a dipole correction. Each gas is one molecule in a box, at the same cutoff. Structures were converged on r²SCAN+rVV10's own forces, to 0.03 eV/Å unless a doubt says otherwise, by our optimiser, in which a learned potential only chooses the next point. Each energy is then a single point with a search for lower electronic states, magnetic ones included. The values in HSE06-D3(BJ), rev-vdW-DF2 and RPBE are such single points on r²SCAN+rVV10's structures, and not those methods' own minima or saddles. RPBE has no dispersion term, so can put a state that dispersion binds, as it does a large adsorbed molecule, far too high.", "search": "Paths were searched with the potential PET-MAD (PET-MAD-S 1.6, learned from r²SCAN without spin), with D3(BJ) added. From 3 choices of reacting atoms it relaxed 190 poses with the bonds half made, tried to climb from 3 of them to saddles, and drove the bonds from 20 other starts, and found 23 paths, repeats included. One of the lowest paths was then tried in DFT. Each saddle has a negative curvature in DFT, and was followed down on both sides. A lower path, or another reaction altogether, may exist.", "clusters": "A value “on a cluster” is the slab's in HSE06-D3(BJ), plus the named method's less HSE06-D3(BJ)'s on H14Ge9, which is cut from each structure around the reacting atoms, with H on its 12 cut bonds. A gas is its own cluster. Those runs are our DFT code's, all-electron and scalar-relativistic, with the functionals in x2c-TZVPPall with added diffuse functions, and with no counterpoise correction. Whatever the cluster leaves out, such as most of a molecule's binding by dispersion, stays the hybrid's. As a test of the cut, the change from r²SCAN+rVV10 to HSE06-D3(BJ) in the barrier differs by 0.00 eV between cluster and slab, or 0% of that value.", "zero_point_terms": "They are harmonic, from the vibrations of 8 atoms at and around the reacting bonds, with all the others held. Each is for r²SCAN+rVV10's own states, and needn't suit a method whose value is between others.", "warnings": "The optimiser's points go through the program's interface for dynamics, which can warn of a trajectory's energy whenever the search jumps to an unrelated structure. A real change of electronic state at a given structure shows against its single point, and is then listed as a doubt."}, "known_errors": ["This sort of step missed our check against measurements. Against 6 measured barriers to the desorption of H₂ from Si, Ge and diamond, and of HCl and HBr from Ge, with zero-point terms added and the lowest of our mechanisms for each, r²SCAN+rVV10 was off by 0.33 eV on average (15% of their mean size), and too high in 4. On the same structures the error was 0.34 eV (15%) in HSE06-D3(BJ), 0.43 eV (19%) in rev-vdW-DF2, 0.49 eV (21%) in RPBE. Of 8 differences over 0.3 eV between those cases, r²SCAN+rVV10 had the right sign in 8, and was off by 0.63 eV (39%) on average. Most of the references rest on desorption peaks with an assumed prefactor, and are uncertain by about 15%. The largest misses, on diamond, are each for one mechanism. ", "In 94 random steps of this kind, a second search with two to four times the tries found a path more than 0.1 eV lower, or one with no barrier, in 6, where barriers averaged 1.0 eV. Six slower ones hadn't ended, and neither search can find a mechanism that wasn't among its routes.", "On our structures, mostly of non-metals, VASP's single points repeated 133 of r²SCAN+rVV10's barriers to 0.008 eV on average (1% of their mean size), and 159 reaction energies to 0.012 eV (1%). A finer k-mesh moved such values by under 0.01 eV on average (under 1%), and by 0.17 eV at most.", "Energies are electronic ones, extrapolated to no smearing, with no zero-point, thermal or entropy terms and no spin–orbit coupling. They hold for this slab and coverage, and the slab's size wasn't varied for this case."], "reacting_bonds": {"site_and_mechanism": "the two groups join and leave", "bonds_to_form": ["H159–H160"], "bonds_to_break": ["Ge11–H159", "Ge12–H160"], "pairs_that_the_search_drew_together": ["Ge12–H159"]}, "outcome": "One saddle was found on the path.", "values": [{"quantity": "barrier", "definition": "The energy of the saddle less that of the surface before the step.", "eV": {"r²SCAN+rVV10": 2.21, "HSE06-D3(BJ)": 2.24, "rev-vdW-DF2": 1.93, "RPBE": 1.99, "ωB97M-V on a cluster": 2.51}, "agreement": "The slab's 3 methods with dispersion span 0.31 eV, or 14% of r²SCAN+rVV10's value.", "zero_point_term_to_add_eV": {"r²SCAN+rVV10": -0.12}}, {"quantity": "reverse barrier", "definition": "The energy of the saddle less that of the path's end.", "eV": {"r²SCAN+rVV10": 0.88, "HSE06-D3(BJ)": 0.95, "rev-vdW-DF2": 1.05, "RPBE": 1.15, "ωB97M-V on a cluster": 1.13}, "agreement": "The slab's 3 methods with dispersion span 0.17 eV, or 19% of r²SCAN+rVV10's value.", "zero_point_term_to_add_eV": {"r²SCAN+rVV10": -0.03}}, {"quantity": "reaction energy", "definition": "The energy of the products apart less that of the surface before the step. It's negative where the step releases energy. The surface after is the lowest of 3 relaxed forms.", "eV": {"r²SCAN+rVV10": 1.39, "HSE06-D3(BJ)": 1.39, "rev-vdW-DF2": 0.94, "RPBE": 0.82, "ωB97M-V on a cluster": 1.48}, "agreement": "The slab's 3 methods with dispersion agree on the sign, and span 0.45 eV, or 32% of r²SCAN+rVV10's value. RPBE, without dispersion, has the same sign as r²SCAN+rVV10.", "zero_point_term_to_add_eV": {"r²SCAN+rVV10": -0.13}}, {"quantity": "reaction energy before anything leaves", "definition": "The energy of the path's end less that of the surface before the step.", "eV": {"r²SCAN+rVV10": 1.33, "HSE06-D3(BJ)": 1.29, "rev-vdW-DF2": 0.88, "RPBE": 0.84, "ωB97M-V on a cluster": 1.38}, "agreement": "The slab's 3 methods with dispersion agree on the sign, and span 0.45 eV, or 34% of r²SCAN+rVV10's value. RPBE, without dispersion, has the same sign as r²SCAN+rVV10.", "zero_point_term_to_add_eV": {"r²SCAN+rVV10": -0.09}}, {"quantity": "desorption energy of what leaves", "definition": "The energy of the products apart less that of the path's end. It includes the surface's relaxation afterwards, and no barrier to it was searched for.", "eV": {"r²SCAN+rVV10": 0.06, "HSE06-D3(BJ)": 0.1, "rev-vdW-DF2": 0.06, "RPBE": -0.02, "ωB97M-V on a cluster": 0.1}, "agreement": "The slab's 3 methods with dispersion agree on the sign, and span 0.04 eV.", "zero_point_term_to_add_eV": {"r²SCAN+rVV10": -0.04}}], "rate_constants": {"about": "log₁₀ of rates in s⁻¹ over one saddle at one site, by harmonic transition-state theory. Each takes its method's energies, and r²SCAN+rVV10's quantum vibrations of the atoms that the zero-point terms cover, with those under 50 cm⁻¹ raised to that. The spread is that of the methods with dispersion. It isn't the whole error, since tunnelling, other paths, anharmonic motion and the other atoms' entropy are left out. None is given where a barrier is too low for the theory, or from a molecule that the method binds by under 3kT. They haven't been checked against measurements, and aren't rates of growth or etching.", "tables": [{"of": "From the surface before the step over the saddle.", "rates": [{"celsius": 300, "log10_per_second": {"r²SCAN+rVV10": -5.0, "HSE06-D3(BJ)": -5.3, "rev-vdW-DF2": -2.5, "RPBE": -3.0, "ωB97M-V on a cluster": -7.6}, "spread_in_decades": 5.1}, {"celsius": 400, "log10_per_second": {"r²SCAN+rVV10": -2.2, "HSE06-D3(BJ)": -2.5, "rev-vdW-DF2": -0.1, "RPBE": -0.5, "ωB97M-V on a cluster": -4.5}, "spread_in_decades": 4.4}, {"celsius": 500, "log10_per_second": {"r²SCAN+rVV10": -0.1, "HSE06-D3(BJ)": -0.3, "rev-vdW-DF2": 1.7, "RPBE": 1.3, "ωB97M-V on a cluster": -2.1}, "spread_in_decades": 3.8}]}]}, "states": {"about": "All of these are r²SCAN+rVV10's, unless a key names another method. An atom's number is its place in the cell, and a bonded neighbour is any atom within about 1.3 times the sum of the covalent radii, which at a saddle can be a mere contact. Energies count from the surface before the step, with any arriving gas far away. An imaginary wavenumber is from DFT's curvature along a direction that the optimiser's model gave, so its size is a lower limit. Stiff vibrations are the harmonic ones above 1300 cm⁻¹, of the atoms around the reacting bonds alone. Bader's charges are left out where their basins were doubtful, and on a slab with covalent bonds between like atoms, where their signs can mislead. Löwdin's are on another scale, and are too positive by the electrons that their orbitals miss, as their mean shows. A slab's gap and edges are those of the whole thin slab at its k-points, surface states and underside included, so they aren't the material's own. Those points omit Γ, so they can overstate even the slab's gap, and serve only to compare states. Where a molecule has no bound empty level, its LUMO is a state of its box. The dipole is the whole cell's, and is positive where its positive end is on top.", "in_order": [{"state": "the surface before the step", "is": "a minimum", "energy_eV": 0.0, "lengths_Å": {"H159–H160": 3.64, "Ge11–H159": 1.54, "Ge12–H160": 1.54, "Ge12–H159": 3.38}, "stiff_vibrations_per_cm": [2056, 2062], "bonded_neighbours_Å": {"Ge11": "H159 1.54, Ge23 2.42, Ge27 2.42, Ge12 2.48", "Ge12": "H160 1.54, Ge28 2.42, Ge24 2.42, Ge11 2.48", "H159": "Ge11 1.54", "H160": "Ge12 1.54"}, "loewdin_charges_e": {"Ge11": 0.1, "Ge12": 0.1, "H159": -0.02, "H160": -0.02, "mean of all atoms": 0.03}, "gap_eV": {"r²SCAN+rVV10": 1.77, "HSE06-D3(BJ)": 2.16}, "band_edges_from_the_vacuum_eV": {"r²SCAN+rVV10": {"highest_filled": -4.94, "lowest_empty": -3.17}, "HSE06-D3(BJ)": {"highest_filled": -5.12, "lowest_empty": -2.95}}, "dipole_e_Å": 0.25}, {"state": "the path's start", "is": "a minimum", "energy_eV": 0.0, "lengths_Å": {"H159–H160": 3.64, "Ge11–H159": 1.54, "Ge12–H160": 1.54, "Ge12–H159": 3.38}}, {"state": "the saddle", "is": "a saddle", "energy_eV": 2.21, "lengths_Å": {"H159–H160": 1.06, "Ge11–H159": 1.72, "Ge12–H160": 1.98, "Ge12–H159": 2.95}, "angles_deg": {"Ge11–H159–H160": 79, "Ge12–H160–H159": 152}, "imaginary_wavenumber_per_cm": 1209, "stiff_vibrations_per_cm": [1597], "bonded_neighbours_Å": {"Ge11": "H159 1.72, H160 1.85, Ge27 2.41, Ge23 2.41, Ge12 2.59", "Ge12": "Ge24 2.46, Ge28 2.46, Ge11 2.59", "H159": "Ge11 1.72", "H160": "Ge11 1.85"}, "loewdin_charges_e": {"Ge11": 0.16, "Ge12": -0.15, "H159": 0.02, "H160": 0.14, "mean of all atoms": 0.03}, "gap_eV": {"r²SCAN+rVV10": 1.71, "HSE06-D3(BJ)": 2.11}, "dipole_e_Å": 0.23}, {"state": "the path's end", "is": "a minimum", "energy_eV": 1.33, "lengths_Å": {"H159–H160": 0.74, "Ge11–H159": 3.02, "Ge12–H160": 4.23, "Ge12–H159": 4.61}, "stiff_vibrations_per_cm": [4373], "bonded_neighbours_Å": {"Ge11": "Ge27 2.41, Ge23 2.41, Ge12 2.50", "Ge12": "Ge28 2.50, Ge24 2.50, Ge11 2.50", "H159": "H160 0.74", "H160": "H159 0.74"}, "loewdin_charges_e": {"Ge11": 0.23, "Ge12": -0.1, "H159": 0.04, "H160": 0.05, "mean of all atoms": 0.03}, "gap_eV": {"r²SCAN+rVV10": 1.13, "HSE06-D3(BJ)": 1.53}, "dipole_e_Å": 0.22}, {"state": "the surface after the step", "is": "a minimum", "bonded_neighbours_Å": {"Ge11": "Ge27 2.50, Ge23 2.50, Ge12 2.50", "Ge12": "Ge24 2.41, Ge28 2.41, Ge11 2.50"}, "loewdin_charges_e": {"Ge11": -0.1, "Ge12": 0.22, "mean of all atoms": 0.03}, "gap_eV": {"r²SCAN+rVV10": 1.03, "HSE06-D3(BJ)": 1.43}, "band_edges_from_the_vacuum_eV": {"r²SCAN+rVV10": {"highest_filled": -4.93, "lowest_empty": -3.9}, "HSE06-D3(BJ)": {"highest_filled": -5.1, "lowest_empty": -3.67}}, "dipole_e_Å": 0.19}, {"state": "the leaving gas", "is": "a molecule of H₂", "lengths_Å": {"H159–H160": 0.74}, "stiff_vibrations_per_cm": [4432], "bonded_neighbours_Å": {"H159": "H160 0.74", "H160": "H159 0.74"}, "loewdin_charges_e": {"H159": 0.04, "H160": 0.04, "mean of all atoms": 0.04}, "homo_lumo_gap_eV": {"r²SCAN+rVV10": 10.91, "HSE06-D3(BJ)": 11.49}}]}, "structures": {"about": "Positions in Å of the reacting groups and the atoms that hold them, with the vacuum along +z. The slab is periodic in its plane, so two bonded atoms may be printed a cell apart. The minima and saddles are r²SCAN+rVV10's.", "the path's start": "Ge11 8.46 7.76 15.55; Ge12 10.94 7.76 15.55; Ge23 7.86 5.82 14.25; Ge24 11.55 5.82 14.25; Ge27 7.86 9.70 14.25; Ge28 11.55 9.70 14.25; H159 7.88 7.76 16.97; H160 11.52 7.76 16.97", "the saddle": "Ge11 8.62 7.76 15.26; Ge12 11.15 7.76 15.85; Ge23 7.85 5.73 14.21; Ge24 11.54 5.89 14.29; Ge27 7.85 9.79 14.22; Ge28 11.54 9.63 14.29; H159 8.42 7.76 16.97; H160 9.47 7.76 16.90", "the path's end": "Ge11 8.85 7.76 15.19; Ge12 11.23 7.76 15.97; Ge23 7.84 5.79 14.24; Ge24 11.55 5.93 14.31; Ge27 7.84 9.73 14.25; Ge28 11.55 9.59 14.31; H159 6.86 7.66 17.45; H160 7.46 7.66 17.89"}, "run_times": ["relaxations with the learned potential PET-MAD and D3(BJ) (160 atoms): 26 s on 8 vCPUs (Intel Xeon).", "search for the step's paths with the learned potential PET-MAD and D3(BJ) (160 atoms): 995 s on 16 vCPUs (AMD EPYC).", "r²SCAN+rVV10 relaxation in our DFT code, with the learned potential PET-MAD choosing the steps, 4 runs (158 to 160 atoms): 170 to 1,392 s each on 16 vCPUs (AMD EPYC, Intel Xeon).", "r²SCAN+rVV10 single point in our DFT code, with a search for lower electronic states, 8 runs (158 to 160 atoms): 165 to 1,074 s each on 16 vCPUs (AMD EPYC, Intel Xeon, Intel Xeon 6975P-C, Intel Xeon Platinum 8175M).", "r²SCAN+rVV10 search for saddles and their ends in our DFT code, with the learned potential PET-MAD choosing the steps (160 atoms): 4,301 s on 16 vCPUs (Intel Xeon).", "r²SCAN+rVV10 relaxation of a molecule in our DFT code, with the learned potential PET-MAD choosing the steps (2 atoms): 10 s on 8 vCPUs (AMD EPYC).", "r²SCAN+rVV10 single point of a molecule in our DFT code, with a search for lower electronic states (2 atoms): 45 s on 8 vCPUs (Intel Xeon).", "rev-vdW-DF2 single point of a molecule in our DFT code, with a search for lower electronic states (2 atoms): 19 s on 8 vCPUs (Intel Xeon).", "RPBE single point of a molecule in our DFT code, with a search for lower electronic states (2 atoms): 13 s on 8 vCPUs (Intel Xeon).", "HSE06-D3(BJ) single point of a molecule in our DFT code, with a search for lower electronic states (2 atoms): 17 s on 8 vCPUs (Intel Xeon).", "rev-vdW-DF2 single point in our DFT code, with a search for lower electronic states (160 atoms): 639 s on 16 vCPUs (Intel Xeon).", "RPBE single point in our DFT code, with a search for lower electronic states (160 atoms): 134 s on 16 vCPUs (AMD EPYC).", "a run of our DFT code that needed more memory, 2 runs (158 to 160 atoms): 838 to 881 s each on 16 vCPUs (AMD EPYC, Intel Xeon).", "HSE06-D3(BJ) single point in our DFT code, with a search for lower electronic states (160 atoms): 3,822 s on 32 vCPUs (Intel Xeon).", "rev-vdW-DF2 single points on 3 structures in our DFT code, with a search for lower electronic states (160 atoms): 1,044 s on 16 vCPUs (Intel Xeon).", "RPBE single points on 3 structures in our DFT code, with a search for lower electronic states (160 atoms): 810 s on 16 vCPUs (Intel Xeon).", "HSE06-D3(BJ) single points on 3 structures in our DFT code, with a search for lower electronic states (160 atoms): 2,996 s on 32 vCPUs (AMD EPYC).", "r²SCAN+rVV10 force constants by finite differences in our DFT code, 4 runs (158 to 160 atoms): 1,008 to 2,754 s each on 16 vCPUs (AMD EPYC, Intel Xeon).", "r²SCAN+rVV10 force constants by finite differences in our DFT code (2 atoms): 38 s on 8 vCPUs (Intel Xeon).", "single points of a molecule or a capped cluster in HSE06-D3(BJ), ωB97M-V, r²SCAN+rVV10, in a triple-zeta basis, in our DFT code, 5 runs (2 to 23 atoms): 11 to 151 s each on 8 vCPUs (Intel Xeon)."]}